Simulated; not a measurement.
{"material": "amorphous SiO₂/largely crystalline HfO₂ with an oxide layer of 50% Gd and 50% Ti", "family": "dipole layers between amorphous silica and largely crystalline hafnia", "design": {"dopant": "Gd", "codopant": "Ti", "share": 50}, "added_cations_1e14_per_cm2": {"Gd": 3.63, "Ti": 3.63}, "method": "Learned potentials made this structure. NEP89 quenched the two films, and PET-MAD relaxed them, and then, with every mass set to 25 u, melted the middle of the stack at 5000 K, held it at 3200 K for 4.5 ps, cooled it to 1400 K in 9 ps and then to 100 K, and relaxed it. r²SCAN in VASP at 420 eV (PAW, Γ point, dipole correction) then relaxed it for up to 12 steps, towards 0.12 eV/Å. Atoms tagged 0 stayed where the potentials put them, and those tagged 2 moved as one body. A threshold shift is the vacuum step of a blank, which is the same stack with a layer of HfO₂, less this stack's. The learned potential is poor for open 4f shells, so it melted Y in place of Gd, and only the DFT relaxation tells the two apart. There Gd is trivalent, with its 4f electrons held in the core, so their levels are left out of the gap. Our DFT code has no PAW file of Eu, Gd or Yb with 4f in the core, so VASP calculated these cells. The undoped ones are our DFT code's.", "check_against_measurements": "This method missed its check: for six elements, differences between mean shifts were 0.32 V off, where 0.25 was allowed and predicting no change gives 0.44. That supports a large change's direction, and not its size. The other quantities are unchecked. Measured with Gd alone, in other stacks: about −0.35 V from a cap of unknown dose, though +0.11 V without the gate's silicon overlayer (Caraveo-Frescas et al., Applied Physics Letters, 2012). Measured with Ti alone, in other stacks: about +0.25 V for 1 nm of its oxide (Maeng et al., Applied Physics Letters 96, 082905, 2010).", "limits": "There is no silicon channel, gate metal or fixed charge, and the layer was put at the interface by hand. The potentials have no explicit long-range electrostatics. PET-MAD's energies favour large dipoles more than r²SCAN's do, so it probably exaggerates differences between layers. The slab's free faces can set its gap. The melt's height is fixed by an assumed volume for each oxide, which the added thickness mostly repeats.", "note": "This is one small glass. Its step scatters from glass to glass by 0.6 to 1.2 V, depending on the layer, so only the mean of many is a prediction. A state's shares are of its weight inside VASP's PAW spheres, and another division would give other shares.", "zero_of_the_shifts": "The blank only adds HfO₂ to HfO₂, which should shift nothing, yet its vacuum step lies 0.26 ± 0.05 V from that of the stack with no layer, for an unknown cause. So the zero of these shifts is unsure by about that much, and those from the blank were mostly more negative than the measured ones.", "threshold_shift_of_all_cells_V": {"mean": -0.309, "standard_error": 0.072, "cells": 126, "mean_from_the_stack_with_no_layer": -0.04}, "r2SCAN": {"vacuum_step_hafnia_less_silica_eV": -2.521, "slab_gap_eV": 2.875, "highest_filled_state_shares": {"O": 0.97, "Si": 0.0, "Hf": 0.0, "Ti": 0.0, "Gd": 0.02}, "lowest_empty_state_shares": {"O": 0.1, "Si": 0.0, "Hf": 0.01, "Ti": 0.85, "Gd": 0.04}, "threshold_shift_V": 1.182, "largest_force_left_eV_per_angstrom": 0.066, "dopants": {"Gd": {"effective_coordination_number": 5.26, "oxygen_bond_angstrom": 2.276, "share_of_its_oxygens_on_Si": 0.45, "share_of_its_oxygens_on_Hf": 0.45}, "Ti": {"effective_coordination_number": 4.51, "oxygen_bond_angstrom": 1.892, "share_of_its_oxygens_on_Si": 0.44, "share_of_its_oxygens_on_Hf": 0.5}}, "Si_O_Si_bridges": 40, "oxygens_on_one_Si": 16, "O_O_bonds": 0}, "structure_from_the_learned_potentials": {"cell_angstrom": [10.5, 10.5, 30.0], "elements": "O Si O O O O Si O O O Si O O O Si O O Si O Si O Si O O O Si O Si Si O Si Si O O O O Si O O O O O Si O O O O O Si Si Si Si O O O O O O O O Si O O Si Si Si O O Si O Si O Hf O O O Hf Hf Hf O O O Hf Hf O O O Hf Hf O O Hf O O O O Hf O O Hf Hf Hf O O O O O O Hf O Hf O O O O O Hf O Hf Hf O Hf O Hf O O O O O O Hf O Hf O O O O O Hf Hf O O O O O O Ti O O Ti Ti Gd O O Ti Gd O Gd O Gd O O O O O O", "tags": "1010111101100101101110101000101111011100001000010010101001000001011011002222222111221221121211111221122211222111212121212121212122112212121112111111111111111111111111", "positions_angstrom": [[8.838, 7.078, 13.116], [9.276, 6.598, 9.169], [4.466, 9.521, 12.009], [2.996, 5.014, 5.452], [6.968, 1.13, 11.559], [0.773, 6.445, 12.048], [8.973, 3.802, 13.828], [4.084, 7.582, 10.544], [1.563, 6.036, 7.183], [8.905, 6.264, 10.679], [1.804, 9.924, 14.1], [9.256, 2.443, 7.737], [2.486, 1.594, 9.176], [8.178, 0.295, 13.812], [8.118, 1.306, 7.626], [8.732, 10.027, 10.604], [3.938, 5.524, 12.698], [5.619, 5.34, 8.723], [5.613, 0.973, 13.706], [4.627, 9.079, 10.402], [8.507, 4.96, 14.864], [3.418, 9.474, 7.706], [2.372, 3.432, 10.994], [8.483, 7.932, 8.651], [5.18, 6.501, 17.881], [4.455, 5.193, 6.155], [5.246, 6.572, 5.793], [1.819, 4.564, 6.52], [8.293, 0.186, 15.492], [4.248, 5.209, 7.813], [4.319, 0.263, 13.023], [1.414, 2.517, 10.007], [1.426, 9.112, 12.761], [7.728, 2.795, 13.483], [0.328, 7.123, 9.116], [6.565, 5.337, 12.78], [0.106, 8.698, 16.397], [2.827, 3.296, 13.6], [0.644, 3.569, 9.024], [4.739, 2.2, 7.869], [10.146, 8.079, 6.741], [4.772, 8.794, 7.13], [9.716, 6.108, 12.086], [6.522, 4.073, 8.204], [7.016, 1.912, 6.592], [3.622, 9.763, 9.309], [6.17, 6.789, 8.251], [6.141, 9.569, 10.044], [5.922, 2.996, 7.113], [5.887, 7.631, 6.878], [7.32, 0.19, 10.265], [8.675, 8.676, 7.225], [0.984, 0.808, 13.845], [8.685, 10.321, 7.274], [0.452, 1.589, 10.885], [0.257, 4.085, 6.416], [2.465, 3.141, 7.041], [9.476, 4.537, 12.488], [2.119, 8.528, 7.559], [7.323, 1.287, 9.04], [10.026, 3.853, 7.87], [3.101, 0.407, 6.973], [5.366, 3.873, 5.853], [5.274, 4.95, 11.898], [0.922, 7.451, 7.622], [7.093, 1.357, 13.128], [4.936, 3.35, 11.948], [9.201, 5.213, 8.27], [3.394, 2.892, 12.104], [5.466, 5.275, 10.324], [3.167, 1.871, 7.721], [7.318, 8.254, 6.387], [9.661, 2.457, 23.018], [8.306, 9.461, 24.479], [3.055, 5.957, 24.489], [8.306, 5.956, 24.48], [9.674, 5.956, 23.012], [7.004, 4.204, 24.118], [9.673, 9.458, 23.01], [8.355, 3.67, 19.713], [4.833, 4.952, 15.653], [4.399, 9.266, 20.911], [1.759, 7.706, 24.119], [7.011, 7.707, 24.11], [9.048, 5.893, 20.936], [8.247, 0.721, 22.528], [5.856, 2.459, 24.547], [7.211, 4.762, 20.793], [2.098, 7.731, 20.614], [2.997, 4.199, 22.537], [6.959, 1.235, 18.362], [1.751, 0.709, 24.126], [1.918, 1.503, 16.185], [1.671, 9.728, 20.729], [8.693, 6.906, 18.5], [7.138, 6.71, 15.981], [5.442, 4.581, 17.599], [0.603, 2.457, 24.548], [5.526, 4.204, 22.734], [5.107, 7.334, 15.806], [10.333, 4.458, 19.994], [4.421, 5.957, 23.016], [0.278, 4.204, 22.735], [5.866, 5.962, 24.538], [6.609, 6.682, 20.49], [4.443, 0.271, 18.611], [3.01, 7.709, 22.534], [5.525, 0.711, 22.734], [4.409, 2.458, 23.025], [10.063, 1.554, 18.432], [0.144, 0.612, 20.078], [10.137, 4.349, 17.933], [5.867, 9.455, 24.54], [0.935, 6.235, 20.277], [5.536, 7.708, 22.722], [6.68, 8.886, 19.101], [7.004, 0.71, 24.117], [7.377, 4.202, 17.288], [4.421, 9.459, 23.018], [5.023, 7.684, 19.566], [3.047, 2.46, 24.507], [8.317, 7.82, 20.155], [8.248, 4.198, 22.53], [3.582, 4.163, 20.221], [0.614, 5.96, 24.542], [4.703, 8.983, 16.823], [3.055, 9.46, 24.49], [5.641, 4.278, 19.663], [0.277, 0.711, 22.735], [2.996, 0.721, 22.539], [8.832, 5.845, 16.828], [1.988, 1.053, 19.078], [1.753, 4.204, 24.125], [8.298, 2.459, 24.497], [10.212, 2.397, 20.951], [0.288, 7.708, 22.725], [1.692, 3.748, 19.826], [8.261, 7.709, 22.524], [3.427, 0.497, 20.374], [8.396, 2.488, 17.875], [9.456, 9.458, 20.694], [0.613, 9.454, 24.541], [4.141, 2.356, 20.911], [8.533, 1.667, 16.066], [3.405, 10.218, 14.269], [10.204, 7.155, 16.199], [6.102, 10.211, 17.855], [2.02, 4.163, 15.725], [1.487, 9.108, 15.487], [3.31, 5.025, 14.671], [1.461, 2.489, 14.713], [10.211, 0.01, 12.002], [3.666, 3.79, 18.184], [5.939, 7.662, 14.04], [7.343, 6.495, 13.981], [1.594, 3.016, 17.723], [6.973, 10.086, 16.21], [2.674, 9.927, 17.378], [9.498, 9.646, 15.698], [2.712, 7.313, 12.176], [3.425, 1.284, 12.15], [3.102, 8.065, 18.945], [10.271, 3.054, 14.469], [3.258, 6.832, 14.854], [3.938, 6.173, 20.765], [0.621, 9.181, 17.841]]}, "structure_after_r2SCAN": {"cell_angstrom": [10.5, 10.5, 30.0], "elements": "O Si O O O O Si O O O Si O O O Si O O Si O Si O Si O O O Si O Si Si O Si Si O O O O Si O O O O O Si O O O O O Si Si Si Si O O O O O O O O Si O O Si Si Si O O Si O Si O Hf O O O Hf Hf Hf O O O Hf Hf O O O Hf Hf O O Hf O O O O Hf O O Hf Hf Hf O O O O O O Hf O Hf O O O O O Hf O Hf Hf O Hf O Hf O O O O O O Hf O Hf O O O O O Hf Hf O O O O O O Ti O O Ti Ti Gd O O Ti Gd O Gd O Gd O O O O O O", "tags": "1010111101100101101110101000101111011100001000010010101001000001011011002222222111221221121211111221122211222111212121212121212122112212121112111111111111111111111111", "positions_angstrom": [[8.705, 7.174, 13.123], [9.276, 6.598, 9.169], [4.353, 9.556, 11.993], [2.996, 5.014, 5.452], [6.974, 1.174, 11.547], [0.681, 6.465, 12.179], [8.781, 3.895, 13.904], [4.086, 7.572, 10.548], [1.563, 6.036, 7.183], [8.902, 6.297, 10.688], [1.656, 9.986, 14.096], [9.256, 2.443, 7.737], [2.486, 1.594, 9.176], [8.009, 0.412, 13.854], [8.118, 1.306, 7.626], [8.673, 9.993, 10.566], [3.83, 5.57, 12.667], [5.619, 5.34, 8.723], [5.474, 1.032, 13.656], [4.602, 9.074, 10.406], [8.302, 5.07, 14.923], [3.418, 9.474, 7.706], [2.338, 3.465, 10.979], [8.483, 7.932, 8.651], [4.879, 6.708, 17.842], [4.455, 5.193, 6.155], [5.246, 6.572, 5.793], [1.819, 4.564, 6.52], [8.056, 0.347, 15.526], [4.248, 5.209, 7.813], [4.187, 0.282, 13.013], [1.41, 2.521, 9.993], [1.274, 9.191, 12.754], [7.541, 2.906, 13.495], [0.328, 7.123, 9.116], [6.447, 5.445, 12.789], [-0.147, 8.837, 16.406], [2.718, 3.365, 13.602], [0.644, 3.569, 9.024], [4.739, 2.2, 7.869], [10.146, 8.079, 6.741], [4.772, 8.794, 7.13], [9.614, 6.169, 12.145], [6.522, 4.073, 8.204], [7.016, 1.912, 6.592], [3.622, 9.763, 9.309], [6.17, 6.789, 8.251], [6.104, 9.588, 10.076], [5.922, 2.996, 7.113], [5.887, 7.631, 6.878], [7.28, 0.2, 10.259], [8.675, 8.676, 7.225], [0.892, 0.905, 13.86], [8.685, 10.321, 7.274], [0.422, 1.612, 10.861], [0.257, 4.085, 6.416], [2.465, 3.141, 7.041], [9.334, 4.617, 12.58], [2.119, 8.528, 7.559], [7.323, 1.287, 9.04], [10.026, 3.853, 7.87], [3.101, 0.407, 6.973], [5.366, 3.873, 5.853], [5.182, 4.998, 11.893], [0.922, 7.451, 7.622], [6.955, 1.454, 13.111], [4.866, 3.391, 12.004], [9.201, 5.213, 8.27], [3.318, 2.934, 12.125], [5.428, 5.259, 10.32], [3.167, 1.871, 7.721], [7.318, 8.254, 6.387], [9.229, 2.71, 22.95], [7.874, 9.714, 24.411], [2.623, 6.21, 24.421], [7.874, 6.21, 24.412], [9.242, 6.209, 22.944], [6.572, 4.458, 24.05], [9.242, 9.711, 22.942], [7.991, 3.911, 19.683], [4.591, 5.152, 15.631], [3.986, 9.486, 20.862], [1.327, 7.96, 24.051], [6.579, 7.961, 24.042], [8.654, 6.133, 20.901], [7.815, 0.974, 22.46], [5.424, 2.712, 24.479], [6.828, 5.003, 20.73], [1.727, 7.978, 20.531], [2.566, 4.453, 22.47], [6.59, 1.474, 18.34], [1.319, 0.962, 24.058], [1.768, 1.669, 16.188], [1.306, 9.961, 20.67], [8.323, 7.112, 18.49], [6.87, 6.867, 15.961], [5.088, 4.788, 17.588], [0.172, 2.71, 24.48], [5.094, 4.458, 22.666], [4.882, 7.517, 15.747], [9.96, 4.706, 19.968], [3.99, 6.211, 22.948], [-0.154, 4.458, 22.667], [5.434, 6.216, 24.47], [6.226, 6.911, 20.44], [4.12, 0.48, 18.619], [2.578, 7.962, 22.466], [5.093, 0.964, 22.666], [3.977, 2.712, 22.957], [9.67, 1.739, 18.439], [-0.216, 0.85, 20.075], [9.764, 4.559, 17.911], [5.435, 9.709, 24.472], [0.548, 6.486, 20.239], [5.104, 7.962, 22.654], [6.34, 9.121, 19.129], [6.572, 0.963, 24.049], [7.013, 4.403, 17.291], [3.989, 9.712, 22.95], [4.664, 7.913, 19.498], [2.615, 2.713, 24.439], [7.93, 8.055, 20.12], [7.816, 4.451, 22.462], [3.189, 4.418, 20.169], [0.182, 6.214, 24.474], [4.466, 9.144, 16.844], [2.623, 9.713, 24.422], [5.251, 4.515, 19.64], [-0.154, 0.965, 22.667], [2.564, 0.974, 22.471], [8.519, 6.023, 16.841], [1.624, 1.312, 19.07], [1.321, 4.458, 24.057], [7.866, 2.712, 24.43], [9.83, 2.653, 20.912], [-0.144, 7.961, 22.657], [1.306, 4.006, 19.783], [7.829, 7.963, 22.457], [3.063, 0.748, 20.329], [8.026, 2.699, 17.866], [9.08, 9.697, 20.668], [0.182, 9.708, 24.473], [3.728, 2.614, 20.864], [8.206, 1.85, 16.086], [3.272, 10.219, 14.262], [9.909, 7.306, 16.216], [5.79, 10.405, 17.838], [1.787, 4.337, 15.636], [1.242, 9.219, 15.482], [3.096, 5.174, 14.598], [1.298, 2.601, 14.685], [10.072, 0.096, 12.003], [3.289, 4.054, 18.154], [5.757, 7.829, 14.006], [7.171, 6.641, 13.974], [1.223, 3.242, 17.669], [6.741, 10.218, 16.236], [2.389, 10.129, 17.364], [9.277, 9.841, 15.753], [2.624, 7.401, 12.163], [3.301, 1.327, 12.17], [2.76, 8.256, 18.88], [10.056, 3.102, 14.558], [3.077, 7.011, 14.734], [3.546, 6.425, 20.706], [0.351, 9.327, 17.85]]}, "run_times": ["melt and quench of 2 cells with the learned potential PET-MAD, 64 runs (166 atoms): 3,699 to 5,642 s each on 4 vCPUs (AMD EPYC).", "r²SCAN relaxation in VASP, 128 runs (166 atoms): 1,316 to 18,866 s each on 16 vCPUs (AMD EPYC, Intel Xeon).", "HSE06 single point in VASP, 4 runs (166 atoms): 1,279 to 2,992 s each on 16 vCPUs (AMD EPYC, Intel Xeon)."]}